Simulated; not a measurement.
{"formula": "ThMoB4", "space_group": "Cmmm", "property": "optical response and colour of a metal", "method": {"name": "r²SCAN", "program": "dft", "known_error": "In our tests on 21 metals, its reflectance near 633 nm missed the measured one by 4 percentage points in the median, but by 19 to 28 in copper, TiN and AuAl₂, and in an earlier test by 38 in VN."}, "notes": ["The spectrum is that of independent particles, without local fields or spin–orbit coupling. The free electrons' damping isn't calculated, but taken as 0.1 eV. The transitions between bands are smeared by 0.1 eV, and their lifetimes, which would smooth peaks and dips, are left out.", "A reflectance is a flat surface's at normal incidence, and the colour is that of its mirror reflection in daylight. They and ε are means over polarisations. The film is free-standing and has that mean ε, and the sunlight is AM1.5G. The sphere is far smaller than the wavelength, and a value for a range is a mean over photon energy.", "These are the figures of the magnetic order that is given, and can change much with that order. The plasma energy and colour can be far off if the moments are false.", "The lowest plasmon is taken as the first energy at which ε₁ rises through zero with an ε₂ under 2, or under 5 if that zero is sharp. The strongest peak of energy loss can lie far higher. Over 8 eV ε₁ often grazes zero, so the plasmon can be many eV wide, and another zero could have counted. Its energy hasn't been tested against measurement."], "caution": "The crystal's structure or ground state is in some doubt; see the notes after the results.", "values": {"unscreened_plasma_energy_of_free_electrons_eV": 2.87, "least_unscreened_plasma_energy_over_polarisations_eV": 2.21, "polarisation_of_plasmon_and_onset": "along c", "lowest_plasmon_eV": 17.88, "interband_onset_eV": null, "reflectance_percent": {"450 nm": 43, "550 nm": 43, "633 nm": 46, "650 nm": 46}, "permittivity_at_633_nm": {"ε1": 8.4, "ε2": 16}, "interband_ε2": {"0.5 eV": 30, "0.75 eV": 19, "1 eV": 20, "1.25 eV": 21, "1.5 eV": 20, "2 eV": 16, "3 eV": 16, "5 eV": 12}, "colour_CIELAB": {"L*": 72, "a*": 1, "b*": 1, "C*": 2}, "sunlight_absorbed_by_an_opaque_piece_percent": 52, "daylight_through_a_10_nm_film_percent": 29, "width_of_hyperbolic_range_eV": 0.0, "absorption_of_a_small_sphere_in_water_um2_per_um3": {"400 to 700 nm": 10, "700 to 1350 nm": 4.7}, "mean_interband_ε2_from_800_to_2500_nm": 21}, "structure": {"cell": {"a": 7.496, "b": 9.621, "c": 3.79}, "sites": [["Th", "4i", 0, 0.1981, 0], ["Mo", "4g", 0.3291, 0, 0], ["B", "4h", 0.1299, 0, 0.5], ["B", "4j", 0, 0.4103, 0.5], ["B", "8q", 0.2206, 0.3442, 0.5]], "relaxed_in": "r²SCAN", "starting_structure": "a measured one from the Crystallography Open Database"}, "ground_state": {"method": "r²SCAN", "program": "dft", "energy_above_hull_meV_per_atom": 0, "magnetic_order": "ferromagnetic", "kind_of_order_is_decided_in_this_method": false}, "notes_on_the_results": {"notes": ["The free electrons' plasma energy is 2.87 eV (2.9 along a, 2.2 along b and 3.4 along c). The plasmon is given for light polarised along c, where the crystal conducts best. That polarisation's ε₁ first rises through zero at 0.86 eV, but with an ε₂ of 12 that is too damped to count as a plasmon. The lowest zero that is sharp, or has little loss, is the plasmon at 17.88 eV.", "For light polarised along c, the ε₂ of the transitions between bands is already over 1 at 0.3 eV, the lowest energy that is looked at, so no onset is given. A clear window, in which it stays under 1 just above the plasmon, is looked for only where the plasmon lies under 5 eV.", "At 633 nm, depending on the polarisation, it reflects 48% along a, 47% along b and 42% along c, a contrast of 6 points.", "The absorption of a small sphere of it in water has no strong, clear peak between 0.5 and 5 eV, but rises to 41 μm² per μm³ by 5 eV. The sphere's plasmon needs ε₁ near −3.5 and a small ε₂.", "From 5.83 eV to 7.56 eV, ε₁ is negative for one polarisation and positive for another, and that is the widest of several such stretches. But to count as hyperbolic it has to be larger in size than ε₂ in both, and no such range is 0.05 eV wide. Within that stretch it comes nearest at 7.31 eV, where ε is 1.0 + 7.7i along a, 0.81 + 8.3i along b and −1.3 + 9.9i along c.", "The remaining notes are on the crystal's structure and ground state.", "The magnetic order is undecided, since the lowest states are too close to rank with confidence. DFT often gives a metal weak moments that the real one lacks, so this one's may not be real."]}, "run_times": {"this_property": ["r²SCAN single point with independent-particle optics (12 atoms, 640 k-points, 79 empty bands, spin-polarised): 62 min on 16 vCPUs (AMD EPYC)."]}}